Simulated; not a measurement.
{"formula": "Sc5ZrRu6", "space_group": "Immm", "property": "orbital make-up of the electronic states", "method": {"name": "r²SCAN, with Löwdin's projections of the states", "program": "our DFT code", "known_error": "In our tests on 61 crystals, our DFT code and VASP agreed within 0.05 eV on a centre and 1 point on a share nine times in ten, but another choice of orbitals often changes a share by 10 to 60% of itself, and typically moves a centre by 0.1 eV, or by 0.3 for an early metal's d and 0.7 for a metal's p."}, "notes": ["Our DFT code projects the states on free atoms' orbitals, made orthogonal by Löwdin's method, and our own script averages over energy, so counts and shares are approximate.", "A shell's centre is the mean energy of the middle 80% of its filled states, over all its element's atoms, and its marks are the means around their 10% and 90% points. Its count includes its share of the bonds, so a formally empty shell has one too.", "Energies are from the Fermi level, and states are counted down to −12 eV, or −17 for Sc 3d and Zr 4d. A shell may have gaps between its marks, so its centre is a mean and needn't be a level. Weight in a distant band can pull a mark far out, and the centre too.", "Densities of states are of both spins, and are converged to about 5%, except beside narrow peaks and in dips. Those at the Fermi level are averaged over about 0.1 eV, so beside a steep edge they take in its tail.", "The rest of the states lies in shells that aren't named, such as most elements' outer s, or in no orbital, as between the atoms. Most metals' empty p shells aren't projected on, so their neighbours' counts and shares take in part of that weight.", "The d shell of Sc is wide enough to take in part of the neighbours' states, so its weight in the filled states and at the Fermi level can be too high."], "values": {"filled_shells": {"Sc 3d": {"electrons_per_atom": 1.8, "centre_eV": -1.82, "lower_mark_eV": -3.3, "upper_mark_eV": -0.4}, "Zr 4d": {"electrons_per_atom": 3.0, "centre_eV": -2.33, "lower_mark_eV": -3.5, "upper_mark_eV": -0.6}, "Ru 4d": {"electrons_per_atom": 7.5, "centre_eV": -1.74, "lower_mark_eV": -3.1, "upper_mark_eV": -0.5}}, "states_at_the_fermi_level_per_eV_per_atom": 0.59, "mean_states_per_eV_per_atom_in_ranges_from_the_fermi_level": {"−1.5 to 0 eV": 1.44, "−0.3 to 0 eV": 0.93, "0 to 0.3 eV": 0.53, "0 to 1.5 eV": 0.3}, "shares_at_the_fermi_level_percent": {"Ru 4d": 43, "Sc 3d": 28, "Zr 4d": 6, "the rest": 23}, "states_at_the_fermi_level_per_eV_per_atom_of_its_element": {"Sc 3d": 0.4, "Zr 4d": 0.44, "Ru 4d": 0.51}}, "structure": {"cell": {"a": 4.53, "b": 6.411, "c": 13.582}, "sites": [["Sc", "2a", 0, 0, 0], ["Sc", "4i", 0, 0, 0.3309], ["Sc", "4j", 0.5, 0, 0.1661], ["Zr", "2d", 0.5, 0, 0.5], ["Ru", "4h", 0, 0.2472, 0.5], ["Ru", "8l", 0, 0.2516, 0.1656]], "relaxed_in": "r²SCAN", "starting_structure": "a calculated one from the Alexandria database"}, "ground_state": {"method": "r²SCAN", "program": "our DFT code", "energy_above_hull_meV_per_atom": 0, "magnetic_order": "none"}, "notes_on_the_results": {"notes": ["Within 1.5 eV of the Fermi level the density of states, per eV and atom and averaged over about 0.1 eV, is highest (1.97) at −0.90 eV. Within 1.5 eV of the Fermi level it is lowest (0.16) at +1.30 eV."]}, "run_times": {"this_property": ["Our DFT code, r²SCAN single point with density of states (12 atoms, 8×8×8 k-mesh, 15×15×15 k-mesh for the density of states): 60 s on 16 vCPUs (AMD EPYC)."]}}